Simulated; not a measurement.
{"formula": "Nb3Ru", "space_group": "Fm-3m", "property": "Mössbauer parameters", "of": {"nucleus": "99Ru"}, "method": {"name": "r²SCAN", "program": "dft", "known_error": "In our tests its isomer shifts missed 11 measured ones by 0.06 mm/s on average, of a range of 1.9."}, "notes": ["The parameters are for atoms at rest. Velocities are for the γ ray of 89.4 keV.", "The isomer shift is against Ru metal, from the density at the nucleus by a straight line that is fitted to the measured shifts of 11 sites. Four of those are complex ions, which we calculated in salts of our own choice."], "values": {"sites": {"Ru": {"isomer_shift_mm_per_s": 0.08, "quadrupole_coupling_mm_per_s": 0}}}, "structure": {"cell": {"a": 6.431}, "sites": [["Nb", "4a", 0, 0, 0], ["Nb", "8c", 0.25, 0.25, 0.25], ["Ru", "4b", 0.5, 0.5, 0.5]], "relaxed_in": "r²SCAN", "starting_structure": "a calculated one from the Alexandria database"}, "ground_state": {"method": "r²SCAN", "program": "dft", "energy_above_hull_meV_per_atom": 14, "magnetic_order": "none"}, "notes_on_the_results": {"notes": ["By Löwdin's projections, Ru's d orbitals hold 7.22 electrons. These counts move charge from anions to cations, so they compare only between sites with like neighbours, and to about 0.03 electron.", "The remaining notes are on the crystal's structure and ground state.", "The crystal lies 14 meV per atom above another structure of this formula, one from OQMD in space group P4/mmm."]}, "run_times": {"this_property": ["r²SCAN single point with electric field gradients, 2 runs (4 atoms): 12 s (18×18×18 k-mesh) and 24 s (25×25×25 k-mesh) on 4 vCPUs (Intel Xeon).", "r²SCAN single point (4 atoms, 15×15×15 k-mesh): 9 s on 4 vCPUs (Intel Xeon).", "Together these used 3.0 vCPU-minutes."]}}